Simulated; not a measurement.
{"material": "amorphous Si₇₅B₂₅ oxynitride with 65% N", "nominal_atomic_percent": {"B": 10.35, "N": 38.09, "O": 20.51, "Si": 31.05}, "how_its_cells_were_made": "The learned potential PET-MAD-S 1.6 cooled 6 melts of about 100 atoms (starting temperature 3900 to 4200 K) at 110 to 120 K/ps, with its pressure corrected to DFT's, to 45% of their starting temperature, and then to 300 K in a few ps. VASP, in r²SCAN+rVV10 without spin, then relaxed each glass's atoms and volume at 0 K. Springs kept the hot anions from pairing. So fast a quench leaves more disorder than a real glass has, and the composition may really crystallise or unmix.", "caution": "Some of these results are doubtful; see the notes after them.", "cell": "Number 6 of 6. One cell's values scatter about the glass's.", "atoms_in_the_cell": {"B": 10, "N": 38, "O": 20, "Si": 31}, "structure": {"method": "A learned potential's quench, last relaxed in r²SCAN+rVV10 by our DFT code.", "cubic_cell_side_angstrom": 10.524, "positions_angstrom": {"B": [[0.57, 0.14, 1.55], [1.89, 9.44, 8.46], [6.16, 3.8, 8.53], [10.31, 3.18, 7.6], [8.49, 2.66, 4.62], [5.15, 10.21, 5.55], [3.45, 1.2, 4.5], [5.63, 5.13, 2.12], [9.04, 1.03, 0.14], [8.61, 9.31, 7.56]], "N": [[10.04, 0.69, 1.0], [9.67, 6.52, 8.68], [0.09, 2.12, 6.79], [9.18, 10.33, 6.71], [7.57, 1.37, 0.46], [8.99, 1.05, 9.15], [6.09, 10.29, 9.2], [3.64, 8.33, 3.2], [2.62, 7.21, 5.93], [5.47, 10.26, 1.6], [9.88, 3.81, 8.62], [6.57, 2.43, 8.27], [3.7, 2.5, 3.86], [3.81, 5.7, 10.02], [6.25, 8.59, 3.7], [1.64, 10.12, 2.13], [4.48, 0.13, 4.37], [2.35, 7.51, 1.15], [9.0, 5.19, 0.42], [4.92, 6.36, 4.83], [1.24, 0.19, 8.14], [3.81, 1.89, 7.45], [2.57, 3.07, 0.19], [6.57, 5.05, 9.15], [1.11, 3.36, 4.32], [5.15, 8.79, 6.19], [1.43, 8.14, 8.96], [4.79, 6.28, 1.96], [5.87, 0.43, 6.51], [1.11, 5.53, 10.23], [3.22, 4.35, 5.9], [10.13, 7.61, 0.66], [3.17, 9.55, 7.71], [2.34, 1.03, 5.46], [4.89, 4.13, 7.92], [9.38, 8.92, 8.68], [8.94, 3.85, 4.43], [4.44, 6.7, 7.51]], "O": [[7.38, 8.76, 7.37], [7.48, 7.24, 10.34], [7.58, 7.23, 5.17], [0.2, 8.02, 6.39], [2.84, 5.38, 3.56], [10.46, 0.8, 4.47], [5.79, 2.86, 5.5], [6.36, 1.9, 3.02], [6.64, 4.9, 1.27], [10.46, 5.37, 2.67], [4.62, 8.28, 10.4], [5.12, 2.24, 0.75], [0.34, 5.78, 5.16], [8.79, 9.4, 4.1], [8.08, 1.44, 4.87], [1.06, 7.92, 3.75], [3.64, 0.35, 10.29], [8.46, 7.09, 2.64], [2.27, 4.16, 8.34], [5.49, 4.33, 3.23]], "Si": [[4.98, 9.86, 10.5], [5.53, 2.04, 6.93], [7.27, 1.22, 9.3], [3.91, 6.97, 0.64], [3.8, 5.93, 6.05], [10.12, 0.72, 7.87], [3.66, 8.13, 6.94], [6.26, 1.31, 1.53], [4.94, 5.63, 8.74], [0.85, 1.9, 5.21], [2.73, 3.9, 4.31], [8.99, 7.67, 9.83], [3.65, 1.91, 0.21], [2.65, 0.62, 7.13], [0.02, 7.78, 7.98], [2.46, 4.54, 9.95], [10.09, 5.11, 9.59], [3.99, 6.61, 3.4], [7.4, 5.56, 0.01], [6.0, 7.62, 5.11], [6.07, 9.66, 7.59], [9.56, 6.29, 1.68], [2.05, 8.58, 2.55], [5.39, 2.87, 3.9], [7.9, 8.09, 3.76], [1.06, 7.23, 5.22], [9.11, 0.14, 5.04], [3.41, 3.54, 7.4], [1.17, 7.25, 10.48], [4.92, 9.49, 3.08], [10.4, 4.6, 4.11]]}}, "density": {"method": "The volume that VASP's r²SCAN+rVV10 gave after the learned potential's quench.", "known_error": "It was 4% from the measured density (root mean square) in 45 oxide glasses and dense films.", "g_per_cm3": 2.61}, "thermal_conductivity": {"method": "Calculated by the harmonic theory of Allen and Feldman, in r²SCAN+rVV10 without spin, by our plane-wave PAW DFT code. That relaxed the cell's atoms again at its volume, to 0.003 eV/Å, and found its force constants by perturbation theory, at 500 eV and Γ. They were interpolated to 4×4×4 wavevectors, with the long-ranged forces of the Born charges. A mode's diffusivity sums its couplings to the others by the heat flux, and we gave that sum's delta function a Gaussian's standard deviation of 1.9 meV, which is four spacings of the lower half of the modes. The modes have Bose–Einstein statistics, and the structure is frozen at every temperature. Anharmonicity, the long free paths of sound waves, any electrons' heat and a film's interfaces are left out.", "known_error": "It usually reads low, and it failed its check on films. For about 55 bulk oxide glasses at room temperature, it gave a median 0.8 of the measured value, and 0.65 to 1.1 for eight in ten. About a quarter of those were measured as diffusivities, which we multiplied by our own heat capacities. For 19 oxide and nitride films the median was 0.8 too, but that range was 0.5 to 1.6, and it predicted the changes between one laboratory's films no better than assuming none. In–Zn and In–Ga–Zn oxides read 0.45 to 0.75, and no oxide of Hf or Zr could be checked. Other temperatures are nearly unchecked, and the cold values can be much lower still, as Si₃N₄'s was at 100 K.", "cautions": ["Some of these results are doubtful; see the notes after them."], "at_300_k_w_per_m_k": 1.06, "along_x_y_and_z_at_300_k_w_per_m_k": [0.932, 1.17, 1.09], "by_temperature_w_per_m_k": {"100 K": 0.409, "150 K": 0.641, "200 K": 0.82, "250 K": 0.956, "300 K": 1.06, "400 K": 1.21, "500 K": 1.3, "600 K": 1.35}, "notes_on_the_results": {"cautions": ["In this cell, halving or doubling the Gaussian changes the value at 100 K by 11%."]}}, "dielectric_response": {"method": "Perturbation theory in r²SCAN+rVV10 by our DFT code, on a shifted 2×2×2 mesh, with the ions' part from the harmonic modes at Γ. One soft mode can dominate that part in a cell.", "known_error": "These weren't themselves checked against measurements. In 356 oxide cells both constants were a median 2% above those of a method in VASP, whose static constant erred by about 25% against measured oxides. That one was 1.6 to 1.8 times too high for five of nine films with much La or Zr, and only 0.4 to 0.6 of the four highest measured constants, those of Nb₂O₅, SrTa₂O₆, LaLuO₃ and a bismuth borate.", "electronic_dielectric_constant": 3.3, "static_dielectric_constant": 6.09, "mean_born_charges_e": {"B": 2.04, "N": -2.21, "O": -1.86, "Si": 3.25}}, "notes_on_the_results": {"caution": ["In this cell, as last relaxed in r²SCAN+rVV10 by our DFT code, boron has only two neighbours within 2 Å at 3 of 10 sites. The learned potential's fast quench often leaves such atoms, which a real glass needn't have. In r²SCAN+rVV10, cells with them typically have a harmonic mode at 1,800 to 2,100 cm⁻¹, which cells without them lack."]}, "run_times": ["r²SCAN+rVV10 relaxation, perturbation theory with a field and Allen–Feldman sums in our DFT code (99 atoms): 334 s on 16 vCPUs (AMD EPYC)."]}